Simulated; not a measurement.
{"formula": "Bi2Ga4O9", "space_group": "Pbam", "property": "the elastic constants, and the bulk, shear and Young's moduli", "method": {"name": "small strains, starting from the crystal as relaxed in r²SCAN+rVV10", "program": "our DFT code", "run_in": "r²SCAN+rVV10", "as_run": ["Our DFT code strained the relaxed crystal, in r²SCAN+rVV10."], "in_general": "The cell is strained slightly along each independent direction, its atoms are relaxed, and the elastic constants are read from the stresses, in the ground state's own method and magnetic order. The moduli are Hill's means for a dense polycrystal at 0 K. They say how a perfect crystal gives at first, and nothing of when it yields or breaks. Our DFT code, VASP or ABINIT gives the forces and stresses, and our own scripts fit the constants to them. Outside our DFT code they also relax the atoms, and they correct VASP's stress for its cutoff."}, "notes": ["Our DFT code strained the relaxed crystal, in r²SCAN+rVV10."], "values": {"bulk_modulus_in_GPa": 108, "shear_modulus_in_GPa": 58, "Young's_modulus_in_GPa": 148}, "structure": {"cell": {"a": 7.914, "b": 8.276, "c": 5.886}, "sites": [["Bi", "4g", 0.1712, 0.3316, 0], ["Ga", "4e", 0, 0, 0.2576], ["Ga", "4h", 0.1492, 0.6646, 0.5], ["O", "2d", 0, 0.5, 0.5], ["O", "4g", 0.1482, 0.0695, 0], ["O", "4h", 0.1311, 0.0946, 0.5], ["O", "8i", 0.1311, 0.7937, 0.2421]], "relaxed_in": "r²SCAN+rVV10", "starting_structure": "a measured one from the Crystallography Open Database"}, "notes_on_the_results": {"notes": ["Elastic constants in GPa (atoms relaxed under strains of about 1%, x along a and y in the plane of a and b): C₁₁ = 145, C₁₂ = 82.6, C₁₃ = 64.5, C₂₂ = 171, C₂₃ = 74.0, C₃₃ = 226, C₄₄ = 69.4, C₅₅ = 47.1, C₆₆ = 78.8.", "A polycrystal, by Hill's mean: bulk modulus 108 GPa, shear modulus 58.1 GPa, Young's modulus 148 GPa, Poisson's ratio 0.27."]}, "run_times": {"this_calculation": ["Our DFT code, r²SCAN+rVV10 relaxation in a fixed cell for the elastic constants, 7 runs (30 atoms, 48 k-points): from 9 s (2 steps) to 65 s (5 steps) on 16 vCPUs, summing to 3.8 min."]}}